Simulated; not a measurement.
{"formula": "Y4IrPd3", "space_group": "Pmm2", "property": "relaxed structure and formation energy", "method": {"name": "r²SCAN", "program": "our DFT code", "known_error": "On alloys and other crystals with few anions or none in our tests, it missed measured formation enthalpies by 0.05 eV per atom and volumes by 1.5% on average. Its competing phases and elements may have used any of our builds. Put on one zero, their energies agreed within 0.13 meV per atom in nine of ten, but about one magnetic run in fifty ended in another state."}, "notes": ["The values with spin–orbit coupling rest on a further run, with no atom moved. All the others leave it out. In our tests on six compounds, our DFT code and VASP differed by 0.01 eV per atom on average in the coupling's effect on the formation energy.", "The hull is built from a list of measured and predicted phases of these elements, in the same method. Most of those were relaxed by a learned potential and then loosely by DFT, which in a few left the potential's cell as it was.", "In our tests the cohesive energies of 22 transition metals missed by 0.4 eV per atom on average, and a compound carries its elements' errors in proportion.", "The states at the Fermi level are averaged over about 0.1 eV.", "A label such as Y1 counts that element's sites, in the structure's order.", "The formation energy is relative to hcp Y (ferromagnetic in r²SCAN, unlike the real metal; the moments lower that metal by about 40 meV per Y atom), fcc Ir and fcc Pd (ferromagnetic in r²SCAN, unlike the real metal; the moments lower that metal by about 10 meV per Pd atom).", "Our list of phases has no other structure of this formula, so none was compared."], "structure": {"cell": {"a": 3.736, "b": 4.492, "c": 10.497}, "sites": [["Y", "1a", 0, 0, 0], ["Y", "1b", 0, 0.5, 0.2661], ["Y", "1c", 0.5, 0, 0.4992], ["Y", "1d", 0.5, 0.5, 0.7831], ["Pd", "1a", 0, 0, 0.718], ["Pd", "1b", 0, 0.5, 0.5518], ["Pd", "1c", 0.5, 0, 0.2252], ["Ir", "1d", 0.5, 0.5, 0.0495]], "relaxed_in": "r²SCAN", "before_relaxation": {"source": "a guess, made by putting other elements into a known structure and scaling its cell", "space_group": "Pmm2", "cell": {"a": 3.931, "b": 4.272, "c": 10.682}, "sites": [["Y", "1a", 0, 0, 0], ["Y", "1b", 0, 0.5, 0.2846], ["Y", "1c", 0.5, 0, 0.5039], ["Y", "1d", 0.5, 0.5, 0.784], ["Pd", "1a", 0, 0, 0.7085], ["Pd", "1b", 0, 0.5, 0.5741], ["Pd", "1c", 0.5, 0, 0.222], ["Ir", "1d", 0.5, 0.5, 0.0681]]}}, "values": {"formation_energy_eV_per_atom": -0.908, "energy_above_hull_meV_per_atom": 15, "cohesive_energy_eV_per_atom": 5.4, "band_gap_eV": 0.0, "states_at_fermi_level_per_eV_per_atom": 0.67, "unenhanced_sommerfeld_coefficient_mJ_per_K2_per_mol_of_atoms": 1.58, "density_g_per_cm3": 8.17, "volume_Å3_per_atom": 22.02, "magnetic_order": "none", "formation_energy_with_spin_orbit_eV_per_atom": -0.897, "band_gap_with_spin_orbit_eV": 0.0, "states_at_fermi_level_with_spin_orbit_per_eV_per_atom": 0.68, "dimensions_of_bonding": 3, "is_polar": true, "nearest_neighbours_Å": {"Y–Ir": 2.8, "Pd–Pd": 2.84, "Y–Pd": 2.88}, "neighbours": {"Y1": "3 Pd (1 at 2.96 and 2 at 3.01 Å), 4 Ir at 2.97 Å and 2 Y at 3.58 Å", "Y2": "2 Ir at 2.94 Å, 5 Pd (4 at 2.95 and 1 at 3.00 Å) and 2 Y at 3.58 Å", "Y3": "7 Pd (1 at 2.88, 2 at 2.96 and 4 at 2.97 Å)", "Y4": "1 Ir at 2.80 Å and 6 Pd (4 at 3.00 and 2 at 3.06 Å)", "Pd1 and Pd2": "2 Pd at 2.84 Å and 7 Y at 2.96 to 3.06 Å", "Pd3": "7 Y (1 at 2.88, 4 at 2.95 and 2 at 3.01 Å) and 2 Ir at 2.91 Å", "Ir": "7 Y (1 at 2.80, 2 at 2.94 and 4 at 2.97 Å) and 2 Pd at 2.91 Å"}, "shortest_distances_of_other_pairs_Å": {"Ir–Ir": 3.74}, "lowest_mixture_of_other_formulas": [{"formula": "YPd", "space_group": "Cmcm", "share_of_atoms": 0.5, "formation_energy_eV_per_atom": -0.921, "structure_is_from": "the Materials Project"}, {"formula": "Y2IrPd", "space_group": "Fm-3m", "share_of_atoms": 0.5, "formation_energy_eV_per_atom": -0.924, "structure_is_from": "the Materials Project"}], "energy_above_that_mixture_meV_per_atom": 15}, "notes_on_the_results": {"notes": ["DFT reaches this structure both by itself and after a learned potential has taken the relaxation's first steps. No distortion of lower symmetry was looked for, except any that an order of spins or orbitals brings, so the crystal may be unstable against one.", "No lower state came from starting with parallel or opposed spins."]}, "run_times": {"relaxation_and_ground_state": ["The learned potential PET-MAD, first guess at the structure, which DFT may not use (8 atoms): 12 s on 4 vCPUs (AMD EPYC).", "Our DFT code, r²SCAN single point, 12 runs (8 atoms): from 17 s (192 k-points, light settings) to 40 s (192 k-points, spin-polarised, light settings) on 4 vCPUs (Intel Xeon), summing to 6.2 min.", "Our DFT code, r²SCAN single point (16 atoms, 96 k-points, spin-polarised, light settings): 20 s on 16 vCPUs (AMD EPYC).", "Our DFT code, r²SCAN relaxation (8 atoms, 210 k-points, 5 steps): 9 s on 16 vCPUs (AMD EPYC).", "Our DFT code, r²SCAN relaxation (8 atoms, 80 k-points, 6 steps): 25 s on 4 vCPUs (Intel Xeon).", "Our DFT code, r²SCAN single point with band energies (8 atoms, 252 k-points, bands at 237 k-points): 11 s on 16 vCPUs (AMD EPYC).", "Our DFT code, r²SCAN single point with density of states (8 atoms, 120 k-points, 960-point k-mesh for the density of states): 12 s on 16 vCPUs (AMD EPYC).", "Our DFT code, r²SCAN+SOC single point with density of states (8 atoms, 120 k-points, 960-point k-mesh for the density of states): 23 s on 16 vCPUs (AMD EPYC).", "Together these used 47 vCPU-minutes."]}}